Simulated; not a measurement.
{"formula": "Y2FeAu", "space_group": "P4/mmm", "property": "Bader charges", "method": {"name": "r²SCAN, with Bader's analysis of the density", "program": "our DFT code", "known_error": "In our tests on over 100 crystals, our DFT code's and VASP's mean charges of an element differed by 0.01 e in the median, and by about 0.3 e at most, in perchlorates, where our DFT code's match a calculation with all the electrons."}, "notes": ["A Bader charge is not an oxidation state: in a salt it's usually smaller, and in an alloy it also counts how the atoms share the space.", "Our own script averages the atoms' charges, and gives any maximum of the density on a bond between two like atoms of a non-metal or metalloid to those atoms.", "Electrons between the atoms, as in an electride, count as an atom's unless the density has a maximum there.", "The values leave out spin–orbit coupling.", "The remaining notes are on the crystal's structure and ground state.", "r²SCAN puts the magnetic metals Cr, Fe and Co too low in energy beside many of their compounds, so one that has been made can seem unstable, most of all where that element is among its competing phases.", "r²SCAN can give a metal moments that are too large, or that the real one lacks, and can choose the wrong order."], "structure": {"cell": {"a": 3.491, "c": 7.244}, "sites": [["Y", "2g", 0, 0, 0.2438], ["Fe", "1c", 0.5, 0.5, 0], ["Au", "1d", 0.5, 0.5, 0.5]], "relaxed_in": "r²SCAN", "starting_structure": "a guess, made by putting other elements into a known structure and scaling its cell"}, "values": {"mean_charges_e": {"Y": 1.52, "Fe": -1.37, "Au": -1.67}, "mean_basin_volumes_Å3": {"Y": 16.3, "Fe": 25.7, "Au": 29.9}}, "ground_state": {"method": "r²SCAN", "program": "our DFT code", "energy_above_hull_meV_per_atom": 195, "magnetic_order": "antiferromagnetic"}, "run_times": {"this_property": ["Our DFT code, r²SCAN single point with Bader charges (8 atoms, 1,176 k-points, spin-polarised): 2.6 min on 16 vCPUs (AMD EPYC)."]}}